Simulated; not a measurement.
{"formula": "Ag6MnSe4", "space_group": "I-42m", "property": "electric field gradients and quadrupole couplings", "method": {"name": "r²SCAN", "program": "dft", "known_error": "In our tests on 74 crystals, none a known magnet or with a U, 83 quadrupole couplings lay typically 10% from the measured ones, but small ones can be far off, and in four salts with nearly degenerate d orbitals Fe's Mössbauer splittings were mostly 1.6 to 3 times too large."}, "notes": ["The gradients are for atoms at rest. Vzz is the tensor's principal value of largest size. A coupling is the size of eQVzz/h, for the isotope's tabulated quadrupole moment Q (Stone, IAEA, INDC(NDS)-0833, 2021). A site's number counts its element's sites in the structure's order.", "The remaining notes are on the crystal's structure and ground state.", "r²SCAN can give a metal moments that are too large, or that the real one lacks, and can choose the wrong order."], "caution": "Some of these results are doubtful; see the notes after them.", "values": {"sites": {"Ag1": {"Vzz_1e21_V_per_m2": -0.39, "asymmetry": 0.12}, "Ag2": {"Vzz_1e21_V_per_m2": 6.56, "asymmetry": 0.03}, "Mn": {"Vzz_1e21_V_per_m2": -0.12, "asymmetry": 0.14, "Vzz_axis": "along c", "isotope": "55Mn", "quadrupole_coupling_size_MHz": 0.988, "highest_NQR_line_MHz": 0.295}, "Se": {"Vzz_1e21_V_per_m2": -2.52, "asymmetry": 0.28}}}, "structure": {"cell": {"a": 6.344, "c": 11.561}, "sites": [["Ag", "4c", 0, 0.5, 0], ["Ag", "8i", 0.1609, 0.1609, 0.358], ["Mn", "2a", 0, 0, 0], ["Se", "8i", 0.2323, 0.2323, 0.1329]], "relaxed_in": "r²SCAN", "starting_structure": "a calculated one from the Alexandria database"}, "ground_state": {"method": "r²SCAN", "program": "dft", "energy_above_hull_meV_per_atom": 51, "magnetic_order": "antiferromagnetic"}, "notes_on_the_results": {"notes": ["By Löwdin's projections, Mn's d orbitals hold 5.43 electrons, and dxy + dx²−y² − (dxz + dyz)/2 − dz² is +0.01, with z along the axis of Vzz. These counts move charge from anions to cations, so they compare only between sites with like neighbours, and to about 0.03 electron. A positive imbalance makes Vzz more positive, but uneven p orbitals, which aren't counted, often outweigh it.", "At Ag1, Ag2 and Se, a coarser mesh of k-points may change the gradient by up to a quarter, or by 0.04 × 10²¹ V/m² where it is small.", "The gradients are those of the magnetic state, whose order, uneven filling of the orbitals or slight distortion can give a site a gradient or an asymmetry that the structure's symmetry forbids. Where it makes a site's atoms differ, the largest is given. Vzz runs from −0.39 to −0.37 at Ag1. An NQR line leaves out the hyperfine field of that order, which would split it.", "The remaining notes are on the crystal's structure and ground state.", "The ground state's bands, in r²SCAN, touch or overlap only slightly, and that functional can close a real gap."]}, "run_times": {"this_property": ["r²SCAN single point with electric field gradients, 2 runs (22 atoms, spin-polarised): 4.6 min (240 k-points) and 16 min (450 k-points) on 16 vCPUs (Intel Xeon).", "r²SCAN single point (22 atoms, 256 k-points, spin-polarised): 5.4 min on 16 vCPUs (Intel Xeon).", "Together these used 7.1 vCPU-hours."]}}